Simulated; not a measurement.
{"formula": "Er4Ir7Ge6", "space_group": "Im-3m", "property": "optical response and colour of a metal", "method": {"name": "r²SCAN", "program": "our DFT code", "known_error": "In our tests on 21 metals, its reflectance near 633 nm missed the measured one by 4 percentage points in the median, but by 19 to 28 in copper, TiN and AuAl₂, and in an earlier test by 38 in VN."}, "notes": ["The spectrum is that of independent particles, without local fields or spin–orbit coupling. The free electrons' damping isn't calculated, but taken as 0.1 eV. The transitions between bands are smeared by 0.1 eV, and their lifetimes, which would smooth peaks and dips, are left out.", "A reflectance is a flat surface's at normal incidence, and the colour is that of its mirror reflection in daylight. They and ε are means over polarisations. The film is free-standing and has that mean ε, and the sunlight is AM1.5G. The sphere is far smaller than the wavelength, and a value for a range is a mean over photon energy. The dip is the lowest clear local minimum from 390 to 750 nm, and its place is only rough.", "The 4f electrons of Er are held in the core, so every transition from or to them is missing.", "The lowest plasmon is taken as the first energy at which ε₁ rises through zero with an ε₂ under 2, or under 5 if that zero is sharp. The strongest peak of energy loss can lie far higher. Over 8 eV ε₁ often grazes zero, so the plasmon can be many eV wide, and another zero could have counted. Its energy hasn't been tested against measurement.", "The remaining notes are on the crystal's structure and ground state.", "Er is calculated as trivalent, with its 4f electrons held in the core, so their moment and levels are left out. Its PAW file is pslibrary's, regenerated with an added f projector that was set by agreement with VASP.", "The ground state's values with spin–orbit coupling are our DFT code's without it, plus the changes that VASP finds in r²SCAN, since our DFT code can't add it with our PAW files that hold 4f electrons in the core."], "values": {"unscreened_plasma_energy_of_free_electrons_eV": 2.58, "lowest_plasmon_eV": 17.78, "interband_onset_eV": null, "reflectance_percent": {"450 nm": 50, "550 nm": 50, "633 nm": 47, "650 nm": 46}, "permittivity_at_633_nm": {"ε1": 21, "ε2": 15}, "dip_in_reflectance": {"wavelength_nm": 400, "reflectance_percent": 47}, "interband_ε2": {"0.5 eV": 23, "0.75 eV": 13, "1 eV": 7.9, "1.25 eV": 8.5, "1.5 eV": 11, "2 eV": 16, "3 eV": 18, "5 eV": 10}, "colour_CIELAB": {"L*": 76, "a*": -3, "b*": -1, "C*": 3}, "sunlight_absorbed_by_an_opaque_piece_percent": 54, "daylight_through_a_10_nm_film_percent": 19, "absorption_of_a_small_sphere_in_water_um2_per_um3": {"400 to 700 nm": 7.8, "700 to 1350 nm": 3.0}, "mean_interband_ε2_from_800_to_2500_nm": 11}, "structure": {"cell": {"a": 8.308}, "sites": [["Er", "8c", 0.25, 0.25, 0.25], ["Ir", "2a", 0, 0, 0], ["Ir", "12d", 0.25, 0, 0.5], ["Ge", "12e", 0.3181, 0, 0]], "relaxed_in": "r²SCAN", "starting_structure": "a calculated one from the Materials Project"}, "ground_state": {"method": "r²SCAN", "program": "our DFT code", "energy_above_hull_meV_per_atom": 0, "magnetic_order_without_4f_moments": "none"}, "notes_on_the_results": {"notes": ["The mean ε₁ first rises through zero at 0.63 eV, but with an ε₂ of 17 that is too damped to count as a plasmon. The lowest zero that is sharp, or has little loss, is the plasmon at 17.78 eV.", "Up to 8 eV, the mean ε₂ of the transitions between bands has local peaks of 28 at 2.5 eV and 13 at 5.5 eV. It is already over 1 at 0.3 eV, the lowest energy that is looked at, so no onset is given. A clear window, in which it stays under 1 just above the plasmon, is looked for only where the plasmon lies under 5 eV.", "Between 0.5 and 5 eV, a small sphere of it in water absorbs with its most prominent peak at 0.96 eV, where its cross-section for each volume is 4.9 μm² per μm³ and ε is 6.9 + 11i. By 5 eV that cross-section has risen further, to 40. The sphere's plasmon needs ε₁ near −3.5 and a small ε₂."]}, "run_times": {"this_property": ["Our DFT code, r²SCAN single point with independent-particle optics (17 atoms, 6×6×6 k-mesh, 265 bands, k·p interpolation between the k-points): 1.9 min on 4 vCPUs (AMD EPYC)."]}}